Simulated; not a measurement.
{"formula": "C5H5Cs", "space_group": "Pnma", "property": "effective masses", "method": {"name": "r²SCAN+rVV10 without spin–orbit coupling or phonons, as the bare bands' conductivity masses, averaged over each edge's carriers at 300 K", "program": "The DFT code and BoltzTraP2 26.3.1", "known_error": "We have no test on bands as narrow as its holes', whose masses depend strongly on the functional, and whose real carriers often hop as small polarons, while in our tests the electrons' masses of 12 semiconductors were 8% off HSE06's."}, "notes": ["A carrier's mass is the harmonic mean over directions.", "The distance to the next band is the least at one k-point, among the states within 0.1 eV of the edge.", "Spin–orbit coupling splits a degenerate valence top, and can make the holes' density-of-states mass lighter.", "Coordinates of k are in the reciprocal axes of the conventional cell.", "The remaining notes are on the crystal's structure and ground state.", "The gap in r²SCAN+rVV10 is typically 20 to 30% too narrow, by our tests."], "structure": {"cell": {"a": 11.371, "b": 8.57, "c": 5.498}, "sites": [["Cs", "4c", 0.138, 0.25, 0.0188], ["C", "4c", 0.4265, 0.25, 0.0635], ["C", "8d", 0.1026, 0.6165, 0.7011], ["C", "8d", 0.1498, 0.6675, 0.9252], ["H", "4c", 0.4588, 0.25, 0.8786], ["H", "8d", 0.0904, 0.4975, 0.6394], ["H", "8d", 0.1796, 0.5954, 0.075]], "relaxed_in": "r²SCAN+rVV10", "starting_structure": "a measured one from the Crystallography Open Database"}, "values": {"electron_mass_mₑ": 1.3, "electron_masses_by_direction_mₑ": {"along a": 0.88, "along b": 1.2, "along c": 3.0}, "electron_density_of_states_mass_mₑ": 1.8, "effective_density_of_conduction_states_at_300_K_per_cm3": 5.9e+19, "conduction_bottom_at": "Γ", "distance_to_the_next_conduction_band_eV": 0.02, "hole_mass_mₑ": 6.3, "hole_masses_by_direction_mₑ": {"along c": 4.3, "along b": 5.4, "along a": 18}, "hole_density_of_states_mass_mₑ": 17, "effective_density_of_valence_states_at_300_K_per_cm3": 1.8e+21, "valence_top_at": "zone-boundary point k = (0.5, 0, 0)", "distance_to_the_next_valence_band_eV": 0.0}, "ground_state": {"method": "r²SCAN+rVV10", "program": "dft", "energy_above_hull_meV_per_atom": 49, "magnetic_order": "none"}, "notes_on_the_results": {"notes": ["Two bands meet at the valence top.", "The remaining notes are on the crystal's structure and ground state.", "Its volume ends 7% smaller than in the measured structure from which it began. The calculation leaves out thermal and zero-point expansion."]}, "run_times": {"this_property": ["r²SCAN+rVV10 single point with band energies, 7 runs (44 atoms, 24 k-points): from 7 s (bands at 1 k-point) to 37 s (bands at 320 k-points) on 16 vCPUs (AMD EPYC), summing to 2.8 min.", "BoltzTraP2, band interpolation and Boltzmann transport (44 atoms, 12 bands, 495 irreducible k-points): 9 s on 4 vCPUs (Intel Xeon).", "Together these used 45 vCPU-minutes."]}}